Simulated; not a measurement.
{"material": "amorphous SiO₂/largely crystalline HfO₂ with an oxide layer of 50% Ga and 50% Gd", "family": "dipole layers between amorphous silica and largely crystalline hafnia", "design": {"dopant": "Ga", "codopant": "Gd", "share": 50}, "added_cations_1e14_per_cm2": {"Ga": 3.63, "Gd": 3.63}, "method": "Learned potentials made this structure. NEP89 quenched the two films, and PET-MAD relaxed them, and then, with every mass set to 25 u, melted the middle of the stack at 5000 K, held it at 3200 K for 4.5 ps, cooled it to 1400 K in 9 ps and then to 100 K, and relaxed it. r²SCAN in VASP at 420 eV (PAW, Γ point, dipole correction) then relaxed it for up to 12 steps, towards 0.12 eV/Å. Atoms tagged 0 stayed where the potentials put them, and those tagged 2 moved as one body. A threshold shift is the vacuum step of a blank, which is the same stack with a layer of HfO₂, less this stack's. The learned potential is poor for open 4f shells, so it melted Y in place of Gd, and only the DFT relaxation tells the two apart. There Gd is trivalent, with its 4f electrons held in the core, so their levels are left out of the gap. Our DFT code has no PAW file of Eu, Gd or Yb with 4f in the core, so VASP calculated these cells. The undoped ones are our DFT code's.", "check_against_measurements": "This method missed its check: for six elements, differences between mean shifts were 0.32 V off, where 0.25 was allowed and predicting no change gives 0.44. That supports a large change's direction, and not its size. The other quantities are unchecked. No measured shift was compared for Ga. Measured with Gd alone, in other stacks: about −0.35 V from a cap of unknown dose, though +0.11 V without the gate's silicon overlayer (Caraveo-Frescas et al., Applied Physics Letters, 2012).", "limits": "There is no silicon channel, gate metal or fixed charge, and the layer was put at the interface by hand. The potentials have no explicit long-range electrostatics. PET-MAD's energies favour large dipoles more than r²SCAN's do, so it probably exaggerates differences between layers. The slab's free faces can set its gap. The melt's height is fixed by an assumed volume for each oxide, which the added thickness mostly repeats.", "note": "This is one small glass. Its step scatters from glass to glass by 0.6 to 1.2 V, depending on the layer, so only the mean of many is a prediction. A state's shares are of its weight inside VASP's PAW spheres, and another division would give other shares.", "zero_of_the_shifts": "The blank only adds HfO₂ to HfO₂, which should shift nothing, yet its vacuum step lies 0.26 ± 0.05 V from that of the stack with no layer, for an unknown cause. So the zero of these shifts is unsure by about that much, and those from the blank were mostly more negative than the measured ones. This layer's mean shift is negative from the blank and positive from the stack with no layer, so the calculation doesn't show which way it moves a threshold.", "threshold_shift_of_all_cells_V": {"mean": -0.247, "standard_error": 0.072, "cells": 127, "mean_from_the_stack_with_no_layer": 0.017}, "r2SCAN": {"vacuum_step_hafnia_less_silica_eV": 0.148, "slab_gap_eV": 4.031, "highest_filled_state_shares": {"O": 0.89, "Si": 0.0, "Hf": 0.11, "Gd": 0.0, "Ga": 0.0}, "lowest_empty_state_shares": {"O": 0.37, "Si": 0.1, "Hf": 0.3, "Gd": 0.15, "Ga": 0.08}, "threshold_shift_V": -1.823, "largest_force_left_eV_per_angstrom": 0.137, "dopants": {"Ga": {"effective_coordination_number": 3.96, "oxygen_bond_angstrom": 1.842, "share_of_its_oxygens_on_Si": 0.38, "share_of_its_oxygens_on_Hf": 0.62}, "Gd": {"effective_coordination_number": 5.2, "oxygen_bond_angstrom": 2.285, "share_of_its_oxygens_on_Si": 0.35, "share_of_its_oxygens_on_Hf": 0.7}}, "Si_O_Si_bridges": 41, "oxygens_on_one_Si": 14, "O_O_bonds": 0}, "structure_from_the_learned_potentials": {"cell_angstrom": [10.5, 10.5, 29.0], "elements": "O O O Si O O O Si Si Si O O O O Si O O O O O O O O O O Si Si O O O Si Si O Si O O Si O O O Si Si Si O Si O O Si O O O O O O O O Si O Si O O Si Si O Si O Si Si O Si O O O Hf O O Hf O O Hf O O O Hf O O Hf Hf Hf O O Hf Hf O O O Hf Hf O O O O O O O Hf O Hf Hf Hf O O O O O O O Hf O O Hf O O Hf O Hf O O O Hf Hf O Hf O O O O O O O O Hf Hf O Gd Gd O Gd O O O Ga O O O O Gd Ga O O O Ga Ga O", "tags": "10011101101011011000001010011010111000100000101001110010001011000011011122122111111212222111221121222212211112121222111122112111111121211222212111111111111111111111", "positions_angstrom": [[8.341, 9.605, 12.255], [8.244, 7.063, 5.198], [1.873, 1.411, 7.017], [3.696, 5.506, 10.986], [9.246, 7.58, 15.306], [2.472, 6.108, 10.132], [1.326, 9.439, 7.286], [6.666, 6.574, 10.714], [9.809, 2.716, 9.614], [7.905, 9.722, 8.494], [4.941, 2.367, 14.529], [9.821, 8.393, 6.476], [6.948, 8.154, 10.613], [1.974, 2.099, 16.291], [4.308, 3.884, 6.406], [1.037, 0.246, 11.734], [6.091, 2.606, 9.679], [9.495, 9.501, 8.823], [7.973, 9.884, 5.283], [5.726, 4.216, 5.683], [7.394, 2.097, 5.55], [3.8, 10.243, 7.512], [9.643, 1.926, 12.637], [7.485, 3.846, 7.6], [7.338, 5.818, 9.421], [7.238, 3.66, 5.987], [0.405, 1.994, 6.767], [0.597, 2.622, 10.594], [6.541, 0.842, 11.721], [1.698, 5.361, 7.753], [7.338, 5.514, 13.664], [2.68, 9.256, 8.134], [4.03, 3.908, 10.58], [2.56, 10.22, 11.284], [8.533, 1.885, 10.16], [7.784, 0.582, 7.613], [1.443, 4.853, 6.223], [3.001, 4.612, 5.712], [6.643, 4.022, 13.622], [8.394, 4.509, 5.208], [8.338, 4.94, 8.458], [3.43, 1.327, 7.407], [1.965, 6.646, 8.692], [0.536, 7.417, 8.749], [6.869, 9.533, 11.604], [4.382, 4.26, 8.01], [9.396, 4.262, 9.463], [0.031, 8.687, 7.879], [7.431, 8.528, 7.455], [2.482, 9.674, 9.719], [2.944, 9.076, 12.36], [3.536, 0.997, 11.501], [0.649, 3.451, 6.13], [0.347, 5.81, 5.419], [6.98, 10.31, 9.721], [4.195, 2.248, 6.319], [9.213, 5.822, 5.734], [9.158, 5.789, 7.361], [6.542, 2.746, 14.621], [9.852, 1.128, 5.886], [3.287, 5.167, 12.52], [0.594, 1.801, 12.004], [8.248, 0.815, 6.059], [3.086, 7.684, 8.074], [8.273, 8.459, 6.04], [10.147, 2.132, 8.162], [10.011, 6.276, 14.72], [4.638, 3.197, 9.24], [3.798, 1.894, 8.879], [7.009, 1.419, 10.293], [5.747, 9.087, 12.679], [5.045, 6.318, 10.696], [9.184, 0.991, 21.526], [5.26, 9.828, 22.227], [7.762, 4.478, 18.673], [3.986, 2.685, 23.424], [5.46, 6.149, 21.914], [8.825, 9.83, 19.769], [9.595, 7.798, 21.085], [3.836, 4.352, 19.293], [0.762, 6.537, 13.758], [9.034, 3.786, 21.166], [6.099, 7.618, 17.596], [2.88, 7.711, 23.171], [5.87, 9.786, 19.58], [1.092, 4.361, 21.731], [5.354, 2.615, 21.884], [7.814, 0.949, 23.062], [0.422, 6.358, 21.714], [0.054, 5.437, 16.074], [7.391, 1.408, 14.348], [5.075, 9.575, 17.775], [2.64, 4.364, 23.034], [3.441, 9.666, 23.619], [9.643, 0.2, 14.758], [7.218, 6.862, 20.848], [0.021, 2.56, 21.991], [1.401, 1.249, 18.392], [6.059, 8.097, 22.716], [6.908, 5.936, 23.412], [3.846, 4.268, 21.388], [6.374, 4.334, 21.507], [5.558, 5.056, 17.758], [8.774, 9.47, 23.024], [1.185, 8.306, 22.261], [4.002, 1.539, 16.273], [2.7, 4.81, 15.398], [1.564, 4.097, 17.005], [9.395, 3.338, 19.14], [8.035, 7.57, 22.586], [6.67, 6.47, 14.812], [9.182, 2.618, 23.544], [5.59, 9.09, 15.666], [1.509, 2.694, 23.596], [1.61, 6.12, 23.475], [1.164, 0.702, 22.056], [3.598, 7.291, 14.586], [6.798, 6.244, 18.976], [5.762, 0.979, 17.146], [4.972, 6.031, 19.875], [10.271, 9.799, 21.463], [3.913, 7.738, 21.513], [1.014, 9.729, 19.595], [4.244, 9.046, 13.922], [6.197, 0.006, 23.802], [6.235, 3.102, 17.943], [8.538, 7.212, 17.898], [0.253, 2.005, 19.908], [8.099, 9.674, 17.033], [2.207, 8.04, 19.316], [9.73, 9.128, 18.174], [2.762, 5.489, 17.912], [7.946, 4.262, 22.909], [3.287, 0.324, 17.852], [6.477, 0.887, 21.498], [0.115, 4.857, 18.653], [2.241, 3.095, 18.735], [6.707, 2.701, 23.392], [9.338, 5.994, 22.922], [3.863, 0.889, 21.548], [4.065, 5.977, 23.433], [7.369, 8.017, 16.042], [2.739, 1.085, 23.195], [5.24, 2.848, 19.691], [3.726, 2.724, 12.652], [4.224, 6.36, 16.572], [7.195, 6.022, 12.134], [1.172, 0.686, 14.818], [4.274, 3.187, 17.249], [1.8, 6.45, 20.248], [3.606, 8.155, 17.914], [10.078, 6.248, 17.676], [7.851, 1.831, 18.695], [1.652, 2.318, 13.162], [8.913, 5.324, 13.985], [0.195, 0.078, 17.171], [8.588, 1.225, 16.4], [2.443, 5.963, 13.995], [0.695, 7.698, 17.986], [3.282, 0.093, 14.832], [7.155, 3.122, 16.082], [8.634, 0.559, 13.26], [7.331, 0.406, 19.776], [10.253, 2.635, 17.361]]}, "structure_after_r2SCAN": {"cell_angstrom": [10.5, 10.5, 29.0], "elements": "O O O Si O O O Si Si Si O O O O Si O O O O O O O O O O Si Si O O O Si Si O Si O O Si O O O Si Si Si O Si O O Si O O O O O O O O Si O Si O O Si Si O Si O Si Si O Si O O O Hf O O Hf O O Hf O O O Hf O O Hf Hf Hf O O Hf Hf O O O Hf Hf O O O O O O O Hf O Hf Hf Hf O O O O O O O Hf O O Hf O O Hf O Hf O O O Hf Hf O Hf O O O O O O O O Hf Hf O Gd Gd O Gd O O O Ga O O O O Gd Ga O O O Ga Ga O", "tags": "10011101101011011000001010011010111000100000101001110010001011000011011122122111111212222111221121222212211112121222111122112111111121211222212111111111111111111111", "positions_angstrom": [[8.436, 9.581, 12.032], [8.244, 7.063, 5.198], [1.873, 1.411, 7.017], [3.705, 5.495, 10.954], [9.187, 7.3, 15.132], [2.46, 6.076, 10.117], [1.326, 9.439, 7.286], [6.647, 6.539, 10.696], [9.8, 2.698, 9.618], [7.905, 9.722, 8.494], [5.013, 2.046, 14.5], [9.821, 8.393, 6.476], [6.959, 8.11, 10.574], [2.03, 1.843, 16.175], [4.308, 3.884, 6.406], [1.152, 0.232, 11.792], [6.111, 2.575, 9.658], [9.495, 9.501, 8.823], [7.973, 9.884, 5.283], [5.726, 4.216, 5.683], [7.394, 2.097, 5.55], [3.8, 10.243, 7.512], [9.814, 1.84, 12.745], [7.485, 3.846, 7.6], [7.326, 5.796, 9.403], [7.238, 3.66, 5.987], [0.405, 1.994, 6.767], [0.604, 2.589, 10.568], [6.523, 0.788, 11.71], [1.698, 5.361, 7.753], [7.265, 5.287, 13.604], [2.68, 9.256, 8.134], [4.087, 3.915, 10.552], [2.66, 10.199, 11.273], [8.542, 1.858, 10.199], [7.784, 0.582, 7.613], [1.443, 4.853, 6.223], [3.001, 4.612, 5.712], [6.548, 3.79, 13.506], [8.394, 4.509, 5.208], [8.338, 4.94, 8.458], [3.43, 1.327, 7.407], [1.965, 6.646, 8.692], [0.536, 7.417, 8.749], [6.896, 9.486, 11.572], [4.382, 4.26, 8.01], [9.388, 4.244, 9.46], [0.031, 8.687, 7.879], [7.431, 8.528, 7.455], [2.487, 9.686, 9.707], [3.067, 9.013, 12.284], [3.612, 0.992, 11.455], [0.649, 3.451, 6.13], [0.347, 5.81, 5.419], [6.962, 10.29, 9.698], [4.195, 2.248, 6.319], [9.213, 5.822, 5.734], [9.158, 5.789, 7.361], [6.585, 2.504, 14.539], [9.852, 1.128, 5.886], [3.339, 5.142, 12.477], [0.713, 1.812, 11.988], [8.248, 0.815, 6.059], [3.086, 7.684, 8.074], [8.273, 8.459, 6.04], [10.147, 2.132, 8.162], [9.967, 5.989, 14.589], [4.662, 3.184, 9.228], [3.798, 1.894, 8.879], [7.011, 1.386, 10.301], [5.858, 8.994, 12.7], [5.024, 6.341, 10.631], [9.207, 0.782, 21.378], [5.283, 9.619, 22.078], [7.805, 4.231, 18.538], [4.009, 2.476, 23.276], [5.482, 5.939, 21.766], [8.855, 9.604, 19.643], [9.631, 7.59, 20.93], [3.868, 4.13, 19.163], [0.685, 6.264, 13.582], [9.061, 3.566, 21.014], [6.151, 7.39, 17.548], [2.902, 7.502, 23.022], [5.914, 9.533, 19.526], [1.115, 4.152, 21.583], [5.376, 2.406, 21.736], [7.836, 0.739, 22.914], [0.445, 6.148, 21.566], [0.085, 5.208, 15.936], [7.505, 1.222, 14.241], [5.123, 9.318, 17.732], [2.662, 4.155, 22.885], [3.463, 9.456, 23.471], [9.731, -0.111, 14.67], [7.258, 6.627, 20.708], [0.044, 2.35, 21.843], [1.429, 1.009, 18.293], [6.082, 7.887, 22.568], [6.931, 5.727, 23.263], [3.869, 4.059, 21.24], [6.397, 4.125, 21.359], [5.592, 4.805, 17.681], [8.796, 9.26, 22.876], [1.208, 8.097, 22.113], [4.043, 1.26, 16.241], [2.72, 4.55, 15.244], [1.614, 3.828, 16.881], [9.442, 3.132, 19.01], [8.057, 7.361, 22.437], [6.597, 6.202, 14.779], [9.205, 2.409, 23.395], [5.602, 8.807, 15.612], [1.532, 2.485, 23.448], [1.633, 5.91, 23.327], [1.186, 0.493, 21.907], [3.509, 7.158, 14.527], [6.836, 5.985, 18.87], [5.81, 0.703, 17.086], [5.006, 5.81, 19.747], [10.294, 9.589, 21.314], [3.936, 7.529, 21.364], [1.039, 9.521, 19.496], [4.306, 8.852, 13.9], [6.22, -0.204, 23.654], [6.276, 2.868, 17.845], [8.597, 6.948, 17.759], [0.29, 1.8, 19.774], [8.146, 9.402, 16.918], [2.273, 7.858, 19.291], [9.776, 8.883, 18.08], [2.805, 5.221, 17.766], [7.969, 4.053, 22.761], [3.322, 0.073, 17.795], [6.5, 0.678, 21.349], [0.185, 4.618, 18.532], [2.305, 2.84, 18.586], [6.73, 2.492, 23.244], [9.361, 5.785, 22.773], [3.886, 0.68, 21.4], [4.088, 5.767, 23.285], [7.407, 7.766, 15.985], [2.762, 0.875, 23.046], [5.266, 2.623, 19.567], [3.901, 2.727, 12.674], [4.285, 6.15, 16.467], [7.119, 5.899, 12.103], [1.252, 0.529, 14.574], [4.345, 2.946, 17.103], [1.825, 6.229, 20.107], [3.658, 7.919, 17.891], [10.185, 6.032, 17.567], [7.904, 1.611, 18.582], [1.797, 2.36, 13.084], [8.837, 5.028, 13.9], [0.177, -0.131, 17.123], [8.675, 0.991, 16.317], [2.382, 5.802, 13.946], [0.771, 7.499, 17.894], [3.337, -0.15, 14.785], [7.18, 2.916, 15.985], [8.785, 0.395, 13.188], [7.38, 0.195, 19.676], [10.319, 2.435, 17.232]]}, "run_times": ["melt and quench of 2 cells with the learned potential PET-MAD, 64 runs (164 atoms): 2,057 to 6,006 s each on 4 vCPUs (AMD EPYC, Intel Xeon).", "r²SCAN relaxation in VASP, 128 runs (164 atoms): 803 to 10,857 s each on 16 vCPUs (AMD EPYC, Intel Xeon).", "HSE06 single point in VASP, 4 runs (164 atoms): 1,574 to 2,315 s each on 16 vCPUs (AMD EPYC, Intel Xeon)."]}